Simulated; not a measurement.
{"formula": "MnTi2GeO6", "space_group": "R3", "property": "band gap and magnetic moments under pressure", "method": {"name": "r²SCAN+U (U = 1.7 eV on Mn and 1.4 eV on Ti), from cells of slightly less and more volume with the shape and atoms relaxed, at 0 K", "program": "dft", "known_error": "In our tests of r²SCAN on nine mostly stiff crystals without moments, the gap's dE/d ln V was on average 1.0 eV from the measured one and its dE/dP 7 meV per GPa, though a soft crystal's error per GPa can be many times that, and those tests say nothing of a magnet's slopes."}, "notes": ["The remaining notes are on the crystal's structure and ground state.", "In our tests on oxides, the gap in r²SCAN with a U missed measured ones by 0.5 eV on average, and was about as often too wide as too narrow.", "r²SCAN+U can choose the wrong magnetic order, or give one to a crystal that really has none."], "caution": "Some of these results are doubtful; see the notes after them.", "structure": {"cell": {"a": 5.102, "c": 15.577}, "sites": [["Mn", "3a", 0, 0, 0], ["Ti", "3a", 0, 0, 0.2087], ["Ti", "3a", 0, 0, 0.5208], ["Ge", "3a", 0, 0, 0.7392], ["O", "9b", 0.0104, 0.3666, 0.7883], ["O", "9b", 0.0209, 0.6817, 0.2606]], "relaxed_in": "r²SCAN+U (U = 1.7 eV on Mn and 1.4 eV on Ti)", "starting_structure": "a calculated one, made by putting other elements into a structure from the Materials Project or the Crystallography Open Database and relaxing it with the learned potential PET-OMat"}, "values": {"gap_slope_with_pressure_meV_per_GPa": null, "gap_slope_with_log_volume_eV": null, "least_direct_gap_slope_with_log_volume_eV": -0.29, "log_moment_slope_with_log_volume": 0.05, "hydrostatic_bulk_modulus_GPa": 92.4}, "ground_state": {"method": "r²SCAN+U", "program": "dft", "energy_above_hull_meV_per_atom": 142, "band_gap_eV": 1.66, "magnetic_order": "antiferromagnetic"}, "notes_on_the_results": {"notes": ["With 2% less and more volume (steps of 0.02 in ln V), and the shape and atoms relaxed, in the same magnetic order, the pressure changes by +2.17 and −1.53 GPa, which is a bulk modulus of 92.4 GPa. Each 1% of volume changes a by 0.07% and c by 0.87%.", "The r²SCAN+U gap changes by −15 meV when squeezed and by +2 meV when stretched. Those make no single slope. The squeezed side alone gives a dE/d ln V of 0.73 eV and the stretched side 0.10, and neither counts as a result.", "The least direct gap changes by +3 meV when squeezed and by −9 meV when stretched, so its dE/d ln V is −0.29 eV and its dE/dP is 3.1 meV per GPa. The two sides differ, so that slope is rough.", "The integral of the spin density's size, which is 0.50 μB per atom, changes by −0.13% when squeezed and by +0.09% when stretched, so d ln m/d ln V is 0.05.", "A slope of under 1 eV in the volume is within the method's error, so even its sign is unsure."]}, "run_times": {"this_property": ["r²SCAN+U relaxation in a fixed cell, 9 runs (20 atoms, 180 k-points, spin-polarised): from 78 s (4 steps) to 1.9 min (6 steps) on 16 vCPUs (AMD EPYC), summing to 15 min.", "r²SCAN+U single point with band energies, 3 runs (20 atoms, 180 k-points, bands at 97 k-points, spin-polarised): 43 to 71 s each on 16 vCPUs (AMD EPYC), summing to 2.6 min.", "Together these used 4.6 vCPU-hours."]}}